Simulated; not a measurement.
{"formula": "Be2SnGeAs4", "space_group": "I-4", "property": "Mössbauer parameters", "of": {"nucleus": "119Sn"}, "method": {"name": "r²SCAN", "program": "dft", "known_error": "In our tests its isomer shifts missed 27 measured ones by 0.12 mm/s on average, and its splittings were typically a quarter off, and too large for tin(II)."}, "notes": ["The parameters are for atoms at rest. Velocities are for the γ ray of 23.87 keV. The splitting has the sign of eQVzz, for the excited level's tabulated quadrupole moment Q of −132 mb (Stone, IAEA, INDC(NDS)-0833, 2021).", "The isomer shift is against CaSnO₃ or SnO₂, from the density at the nucleus by a straight line that is fitted to the measured shifts of 27 sites. How well it ranks similar crystals hasn't been tested.", "Spin–orbit coupling is left out, which can move the gradients at and beside Sn. In our tests it moved some heavy elements' by next to nothing, and Bi's in Bi₂Se₃ by over half.", "The remaining notes are on the crystal's structure and ground state.", "With spin–orbit coupling a gap in r²SCAN is usually too narrow, so it needn't be nearer the real one than the gap without."], "values": {"sites": {"Sn": {"isomer_shift_mm_per_s": 1.78, "quadrupole_splitting_mm_per_s": -0.01, "Vzz_1e21_V_per_m2": 0.073, "asymmetry": 0, "Vzz_axis": "along c"}}}, "structure": {"cell": {"a": 5.509, "c": 11.079}, "sites": [["Be", "2a", 0, 0, 0], ["Be", "2c", 0, 0.5, 0.25], ["Sn", "2b", 0, 0, 0.5], ["Ge", "2d", 0, 0.5, 0.75], ["As", "8g", 0.21, 0.2363, 0.1298]], "relaxed_in": "r²SCAN", "starting_structure": "a calculated one from the Open Quantum Materials Database"}, "ground_state": {"method": "r²SCAN", "program": "dft", "energy_above_hull_meV_per_atom": 11, "magnetic_order": "none"}, "notes_on_the_results": {"notes": ["By Löwdin's projections, Sn's valence shell holds 1.30 s and 2.24 p electrons, of which the p orbital along the axis of Vzz holds 0.75 electrons, and the two across it 0.74 each on average. These counts move charge from anions to cations, so they compare only between sites with like neighbours, and to about 0.03 electron. In our tests an imbalance of under 0.2 electron followed the gradient poorly. In a few test crystals an s electron was worth about +3.6 mm/s of shift, and a p electron −0.4.", "The remaining notes are on the crystal's structure and ground state.", "At its size, the gap in r²SCAN is typically 20 to 40% too narrow, by our tests, and can be under half the real one."]}, "run_times": {"this_property": ["r²SCAN single point with electric field gradients (8 atoms, 245 k-points): 12 s on 4 vCPUs (Intel Xeon).", "r²SCAN single point (8 atoms, 245 k-points): 19 s on 4 vCPUs (Intel Xeon).", "Together these used 2.1 vCPU-minutes."]}}